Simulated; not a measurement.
{"formula": "Ba2CuFe2F14", "space_group": "P-1", "property": "electric field gradients and quadrupole couplings", "method": {"name": "r²SCAN+U (U = 3 eV on Cu and 2.5 eV on Fe)", "program": "dft", "known_error": "In our tests on 74 crystals, none a known magnet or with a U, 83 quadrupole couplings lay typically 10% from the measured ones, but small ones can be far off, and in four salts with nearly degenerate d orbitals Fe's Mössbauer splittings were mostly 1.6 to 3 times too large."}, "notes": ["The gradients are for atoms at rest. Vzz is the tensor's principal value of largest size. A coupling is the size of eQVzz/h, for the isotope's tabulated quadrupole moment Q (Stone, IAEA, INDC(NDS)-0833, 2021). A site's number counts its element's sites in the structure's order.", "The gradients are those of the magnetic state, whose order, uneven filling of the orbitals or slight distortion can give a site a gradient or an asymmetry that the structure's symmetry forbids. Where it makes a site's atoms differ, the largest is given. An NQR line leaves out the hyperfine field of that order, which would split it.", "The remaining notes are on the crystal's structure and ground state.", "In our tests on five chlorides and bromides, the gap in r²SCAN with a U was up to 1.5 eV too narrow. We have tested no fluoride, whose gap may be several eV too narrow.", "r²SCAN+U can choose the wrong magnetic order, or give one to a crystal that really has none.", "With a U, an order of the d orbitals can distort a crystal far more than it really does."], "caution": "Some of these results are doubtful; see the notes after them.", "structure": {"cell": {"a": 7.4, "b": 10.542, "c": 15.783, "alpha": 106.75, "beta": 93.82, "gamma": 110.32}, "sites": [["Ba", "2i", 0.016, 0.4032, 0.1194], ["Ba", "2i", 0.2578, 0.8783, 0.3843], ["Ba", "2i", 0.2792, 0.6555, 0.6311], ["Ba", "2i", 0.4264, 0.0668, 0.8755], ["Cu", "1a", 0, 0, 0], ["Cu", "1e", 0.5, 0.5, 0], ["Cu", "2i", 0.2526, 0.2514, 0.4986], ["Fe", "2i", 0.0091, 0.7549, 0.129], ["Fe", "2i", 0.2319, 0.0034, 0.6328], ["Fe", "2i", 0.2627, 0.5076, 0.3754], ["Fe", "2i", 0.4775, 0.26, 0.13], ["F", "2i", 0.0087, 0.8569, 0.5224], ["F", "2i", 0.032, 0.1875, 0.9797], ["F", "2i", 0.0319, 0.3994, 0.2866], ["F", "2i", 0.0548, 0.9292, 0.891], ["F", "2i", 0.0605, 0.6764, 0.2192], ["F", "2i", 0.0695, 0.1025, 0.6579], ["F", "2i", 0.1491, 0.6282, 0.4293], ["F", "2i", 0.1538, 0.4086, 0.448], ["F", "2i", 0.1567, 0.4247, 0.9419], ["F", "2i", 0.1755, 0.8842, 0.7056], ["F", "2i", 0.1851, 0.9239, 0.1935], ["F", "2i", 0.1912, 0.2031, 0.8373], ["F", "2i", 0.1989, 0.7089, 0.076], ["F", "2i", 0.2322, 0.3636, 0.6011], ["F", "2i", 0.272, 0.0728, 0.0431], ["F", "2i", 0.2734, 0.1491, 0.3923], ["F", "2i", 0.2871, 0.3267, 0.1634], ["F", "2i", 0.2955, 0.5866, 0.8002], ["F", "2i", 0.3384, 0.1033, 0.548], ["F", "2i", 0.3595, 0.8265, 0.9385], ["F", "2i", 0.3673, 0.62, 0.3148], ["F", "2i", 0.3693, 0.8843, 0.5708], ["F", "2i", 0.394, 0.3978, 0.3407], ["F", "2i", 0.4199, 0.5576, 0.1002], ["F", "2i", 0.4683, 0.1208, 0.7204], ["F", "2i", 0.4765, 0.3346, 0.0191], ["F", "2i", 0.4903, 0.6305, 0.4875], ["F", "2i", 0.4977, 0.163, 0.2132]], "relaxed_in": "r²SCAN+U (U = 3 eV on Cu and 2.5 eV on Fe)", "starting_structure": "a calculated one from the Materials Project"}, "values": {"sites": {"Ba1": {"Vzz_1e21_V_per_m2": -10.1, "asymmetry": 0.66, "isotope": "137Ba", "quadrupole_coupling_size_MHz": 57.5, "highest_NQR_line_MHz": 30.7}, "Ba2": {"Vzz_1e21_V_per_m2": 4.94, "asymmetry": 0.81, "isotope": "137Ba", "quadrupole_coupling_size_MHz": 28.2, "highest_NQR_line_MHz": 15.5}, "Ba3": {"Vzz_1e21_V_per_m2": 6.45, "asymmetry": 0.53, "isotope": "137Ba", "quadrupole_coupling_size_MHz": 36.8, "highest_NQR_line_MHz": 19.2}, "Ba4": {"Vzz_1e21_V_per_m2": 3.32, "asymmetry": 0.97, "isotope": "137Ba", "quadrupole_coupling_size_MHz": 18.9, "highest_NQR_line_MHz": 10.9}, "Cu1": {"Vzz_1e21_V_per_m2": -14.6, "asymmetry": 0.07, "Vzz_axis": "at 90° to its shortest bond (to F)", "isotope": "63Cu", "quadrupole_coupling_size_MHz": 77.5, "highest_NQR_line_MHz": 38.8}, "Cu2": {"Vzz_1e21_V_per_m2": -25.4, "asymmetry": 0.18, "Vzz_axis": "at 90° to its shortest bond (to F)", "isotope": "63Cu", "quadrupole_coupling_size_MHz": 135, "highest_NQR_line_MHz": 68.0}, "Cu3": {"Vzz_1e21_V_per_m2": -23.5, "asymmetry": 0.26, "Vzz_axis": "at 88° to its shortest bond (to F)", "isotope": "63Cu", "quadrupole_coupling_size_MHz": 125, "highest_NQR_line_MHz": 63.1}, "Fe1": {"Vzz_1e21_V_per_m2": -5.29, "asymmetry": 0.34}, "Fe2": {"Vzz_1e21_V_per_m2": 6.15, "asymmetry": 0.81}, "Fe3": {"Vzz_1e21_V_per_m2": -2.7, "asymmetry": 0.55}, "Fe4": {"Vzz_1e21_V_per_m2": -6.39, "asymmetry": 0.79}, "F1": {"Vzz_1e21_V_per_m2": 18.5, "asymmetry": 0.22}, "F2": {"Vzz_1e21_V_per_m2": 9.33, "asymmetry": 0.6}, "F3": {"Vzz_1e21_V_per_m2": 8.22, "asymmetry": 0.39}, "F4": {"Vzz_1e21_V_per_m2": 18.8, "asymmetry": 0.1}, "F5": {"Vzz_1e21_V_per_m2": 7.76, "asymmetry": 0.41}, "F6": {"Vzz_1e21_V_per_m2": 7.93, "asymmetry": 0.06}, "F7": {"Vzz_1e21_V_per_m2": 14.4, "asymmetry": 0.02}, "F8": {"Vzz_1e21_V_per_m2": 13.8, "asymmetry": 0.12}, "F9": {"Vzz_1e21_V_per_m2": 13.6, "asymmetry": 0.13}, "F10": {"Vzz_1e21_V_per_m2": 6.08, "asymmetry": 0.49}, "F11": {"Vzz_1e21_V_per_m2": 16.7, "asymmetry": 0.09}, "F12": {"Vzz_1e21_V_per_m2": 16.2, "asymmetry": 0.08}, "F13": {"Vzz_1e21_V_per_m2": 14.4, "asymmetry": 0.1}, "F14": {"Vzz_1e21_V_per_m2": 22.3, "asymmetry": 0.09}, "F15": {"Vzz_1e21_V_per_m2": 13.4, "asymmetry": 0.18}, "F16": {"Vzz_1e21_V_per_m2": 21.8, "asymmetry": 0.11}, "F17": {"Vzz_1e21_V_per_m2": 8.04, "asymmetry": 0.1}, "F18": {"Vzz_1e21_V_per_m2": 6.07, "asymmetry": 0.45}, "F19": {"Vzz_1e21_V_per_m2": 5.95, "asymmetry": 0.29}, "F20": {"Vzz_1e21_V_per_m2": 4.91, "asymmetry": 0.11}, "F21": {"Vzz_1e21_V_per_m2": 16.7, "asymmetry": 0.1}, "F22": {"Vzz_1e21_V_per_m2": 4.76, "asymmetry": 0.14}, "F23": {"Vzz_1e21_V_per_m2": 16.1, "asymmetry": 0.1}, "F24": {"Vzz_1e21_V_per_m2": 23.3, "asymmetry": 0.13}, "F25": {"Vzz_1e21_V_per_m2": 6.38, "asymmetry": 0.48}, "F26": {"Vzz_1e21_V_per_m2": 18.5, "asymmetry": 0.24}, "F27": {"Vzz_1e21_V_per_m2": 16.2, "asymmetry": 0.36}, "F28": {"Vzz_1e21_V_per_m2": 6.48, "asymmetry": 0.46}}}, "ground_state": {"method": "r²SCAN+U", "program": "dft", "energy_above_hull_meV_per_atom": 54, "magnetic_order": "ferrimagnetic"}, "notes_on_the_results": {"notes": ["By Löwdin's projections, Cu1's d orbitals hold 8.87 electrons, and dxy + dx²−y² − (dxz + dyz)/2 − dz² is −0.43, with z along the axis of Vzz; Cu2's d orbitals hold 8.98 electrons, and dxy + dx²−y² − (dxz + dyz)/2 − dz² is −0.89, with z along the axis of Vzz; Cu3's d orbitals hold 8.94 electrons, and dxy + dx²−y² − (dxz + dyz)/2 − dz² is −0.77, with z along the axis of Vzz. These counts move charge from anions to cations, so they compare only between sites with like neighbours, and to about 0.03 electron. A positive imbalance makes Vzz more positive, but uneven p orbitals, which aren't counted, often outweigh it.", "Where the asymmetry is near 1, Vzz's sign and axis say little.", "The remaining notes are on the crystal's structure and ground state.", "The crystal's relaxation began in space group C2/c with 38 atoms in the primitive cell, and didn't keep that symmetry.", "Started from a learned potential's guess instead, DFT relaxes the crystal into another form, with space group C2/c and 14.28 Å³ per atom, which is 9 meV per atom lower, and which the energy above the hull doesn't count.", "Its opposed Fe moments are equal, as in an antiferromagnet, and it counts as ferrimagnetic only because no symmetry relates their sites.", "Against the structure on which the magnetic orders were first compared, the lowest one's relaxation shifts atoms by up to 0.34 Å.", "The electrons with a U may settle in several states, and this is the lowest that a search found in this cell."]}, "run_times": {"this_property": ["r²SCAN+U single point with electric field gradients (76 atoms, 96 k-points, spin-polarised): 21 min on 32 vCPUs (AMD EPYC).", "r²SCAN+U single point (76 atoms, 96 k-points, spin-polarised): 13 min on 32 vCPUs (Intel Xeon).", "Together these used 18 vCPU-hours."]}}